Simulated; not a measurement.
{"formula": "La2Au4InSn3", "space_group": "P-4m2", "property": "electric field gradients and quadrupole couplings", "method": {"name": "r²SCAN", "program": "dft", "known_error": "These runs use's own PAW data, which differ from the ground state's."}, "notes": ["The gradients are for atoms at rest. Vzz is the tensor's principal value of largest size. A coupling is the size of eQVzz/h, for the isotope's tabulated quadrupole moment Q (Stone, IAEA, INDC(NDS)-0833, 2021). A site's number counts its element's sites in the structure's order.", "Spin–orbit coupling is left out, which can move the gradients at and beside Au, In and Sn. In our tests it moved some heavy elements' by next to nothing, and Bi's in Bi₂Se₃ by over half."], "caution": "Some of these results are doubtful; see the notes after them.", "values": {"sites": {"La": {"Vzz_1e21_V_per_m2": 4.59, "asymmetry": 0.44, "isotope": "139La", "quadrupole_coupling_size_MHz": 22.9, "highest_NQR_line_MHz": 4.8}, "Au1": {"Vzz_1e21_V_per_m2": -14.9, "asymmetry": 0.0, "Vzz_axis": "along c", "isotope": "197Au", "quadrupole_coupling_size_MHz": 197, "highest_NQR_line_MHz": 98.4}, "Au2": {"Vzz_1e21_V_per_m2": -14.5, "asymmetry": 0.0, "Vzz_axis": "along c", "isotope": "197Au", "quadrupole_coupling_size_MHz": 191, "highest_NQR_line_MHz": 95.6}, "Au3": {"Vzz_1e21_V_per_m2": -3.29, "asymmetry": 0.59, "Vzz_axis": "along c (towards a neighbouring Sn)", "isotope": "197Au", "quadrupole_coupling_size_MHz": 43.5, "highest_NQR_line_MHz": 23.0}, "In": {"Vzz_1e21_V_per_m2": -9.53, "asymmetry": 0.0, "isotope": "115In", "quadrupole_coupling_size_MHz": 178, "highest_NQR_line_MHz": 29.6}, "Sn1": {"Vzz_1e21_V_per_m2": -10.6, "asymmetry": 0.0}, "Sn2": {"Vzz_1e21_V_per_m2": 1.92, "asymmetry": 0.56}}}, "structure": {"cell": {"a": 4.636, "c": 11.303}, "sites": [["La", "2g", 0, 0.5, 0.2355], ["Au", "1a", 0, 0, 0], ["Au", "1b", 0.5, 0.5, 0], ["Au", "2g", 0, 0.5, 0.6356], ["In", "1c", 0.5, 0.5, 0.5], ["Sn", "1d", 0, 0, 0.5], ["Sn", "2g", 0, 0.5, 0.8691]], "relaxed_in": "r²SCAN", "starting_structure": "a calculated one from the Alexandria database"}, "ground_state": {"method": "r²SCAN", "program": "dft", "energy_above_hull_meV_per_atom": 0, "magnetic_order": "none"}, "notes_on_the_results": {"notes": ["By Löwdin's projections in the DFT code, Au1's d orbitals hold 9.64 electrons, and dxy + dx²−y² − (dxz + dyz)/2 − dz² is +0.03, with z along the axis of Vzz; Au2's d orbitals hold 9.64 electrons, and dxy + dx²−y² − (dxz + dyz)/2 − dz² is +0.02, with z along the axis of Vzz; Au3's d orbitals hold 9.60 electrons, and dxy + dx²−y² − (dxz + dyz)/2 − dz² is 0.00, with z along the axis of Vzz. These counts move charge from anions to cations, so they compare only between sites with like neighbours, and to about 0.03 electron. A positive imbalance makes Vzz more positive, but uneven p orbitals, which aren't counted, often outweigh it.", "The gradient at Au1, Au2 and Au3 is less sure than the known error says. Those of linear gold(I) were 11 to 38% too small, and those of square-planar gold(III) up to 1.9 mm/s off, most of all where the measured one is near zero.", "At La, In, Sn1 and Sn2, a coarser mesh of k-points may change the gradient by up to a quarter, or by 0.04 × 10²¹ V/m² where it is small."]}, "run_times": {"this_property": ["r²SCAN single point with electric field gradients (10 atoms, 1,620 k-points): 4.5 min on 4 vCPUs (Intel Xeon).", "r²SCAN single point with electric field gradients on a coarser k-mesh as a check (10 atoms, 768 k-points): 2.0 min on 4 vCPUs (Intel Xeon).", "r²SCAN single point (10 atoms, 384 k-points): 45 s on 4 vCPUs (AMD EPYC).", "Together these used 29 vCPU-minutes."]}}